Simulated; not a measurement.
{"formula": "C15H10F6S2", "space_group": "P-1", "property": "refractive index and optical absorption", "method": {"name": "r²SCAN+rVV10 by independent particles, moved to HSE06's gap, without excitons, local fields, phonons or spin–orbit coupling", "program": "dft", "known_error": "In our tests on three crystals of molecules or rare-gas atoms the refractive index was 6 to 9% too high, partly because their relaxed cells are denser than the measured ones."}, "notes": ["Local fields, which are strong in a molecule or a molecular ion, would lower the index most along its bonds, and can halve the birefringence.", "The onsets rest on HSE06's gap, which is too narrow in such crystals, and leave out excitons, which lower a real edge and so take back much of that error, or reverse it. In our two tests, that gap lay 0.3 and 0.4 eV above the measured edge of absorption.", "Coordinates of k are in the reciprocal axes of the conventional cell.", "The remaining notes are on the crystal's structure and ground state.", "In a crystal of molecules, the gap in r²SCAN+rVV10 was typically 35 to 45% narrower than by G₀W₀ in our tests."], "structure": {"cell": {"a": 8.511, "b": 9.53, "c": 10.506, "alpha": 77.53, "beta": 66.24, "gamma": 66.58}, "sites": [["C", "2i", 0.0214, 0.125, 0.1985], ["C", "2i", 0.0594, 0.76, 0.4619], ["C", "2i", 0.0796, 0.886, 0.3521], ["C", "2i", 0.2032, 0.0502, 0.1749], ["C", "2i", 0.2383, 0.9117, 0.2612], ["C", "2i", 0.2674, 0.7102, 0.0502], ["C", "2i", 0.2628, 0.2747, 0.7647], ["C", "2i", 0.3103, 0.5763, 0.1495], ["C", "2i", 0.3231, 0.4138, 0.7442], ["C", "2i", 0.3477, 0.3215, 0.2818], ["C", "2i", 0.4097, 0.5478, 0.2351], ["C", "2i", 0.4211, 0.8064, 0.2521], ["C", "2i", 0.4323, 0.4002, 0.3089], ["C", "2i", 0.443, 0.135, 0.741], ["C", "2i", 0.4895, 0.6515, 0.2469], ["H", "2i", -0.0577, 0.8027, 0.5556], ["H", "2i", -0.0416, 0.3312, 0.5727], ["H", "2i", 0.0426, 0.7701, 0.8528], ["H", "2i", 0.1339, 0.7967, 0.0976], ["H", "2i", 0.181, 0.7089, 0.4905], ["H", "2i", 0.3091, 0.0889, 0.0956], ["H", "2i", 0.3699, 0.7648, 0.0155], ["H", "2i", 0.2673, 0.6745, 0.9584], ["H", "2i", 0.3427, 0.209, 0.3237], ["H", "2i", 0.5049, 0.3567, 0.3811], ["S", "2i", 0.1085, 0.9695, 0.6725], ["S", "2i", 0.2437, 0.4235, 0.164], ["F", "2i", 0.1463, 0.265, 0.8966], ["F", "2i", 0.1787, 0.285, 0.6771], ["F", "2i", 0.2013, 0.5159, 0.8417], ["F", "2i", 0.3231, 0.4897, 0.6179], ["F", "2i", 0.4161, 0.0175, 0.837], ["F", "2i", 0.5012, 0.9194, 0.3858]], "relaxed_in": "r²SCAN+rVV10", "starting_structure": "a measured one from the Crystallography Open Database"}, "values": {"refractive_index_at_long_wavelengths": 1.75, "electronic_permittivity": 3.05, "refractive_index_at_589_nm": 1.8, "refractive_index_at_589_nm_by_polarisation": {"at 30° from c": 1.66, "at 8° from a": 1.83, "at 21° from b": 1.89}, "birefringence_at_long_wavelengths": 0.195, "birefringence_at_589_nm": 0.223, "abbe_number": 19, "onset_of_direct_absorption_at_1_per_μm_eV": 3.67, "onset_above_band_gap_eV": 0.0, "onset_of_direct_absorption_at_10_per_μm_eV": 3.67, "direct_absorption_at_589_nm_per_μm": 0, "efficiency_of_an_ideal_solar_cell_0.5_μm_thick_by_direct_absorption_percent": 0.6}, "ground_state": {"method": "r²SCAN+rVV10", "program": "dft", "energy_above_hull_meV_per_atom": 256, "magnetic_order": "none"}, "notes_on_the_results": {"notes": ["Every transition is moved up by 0.74 eV, which makes the least direct gap 3.67 eV, as in HSE06. That is also its band gap.", "The transition across r²SCAN+rVV10's least direct gap, at the zone-boundary point k = (0.5, 0.5, 0), is weak: its Kane energy 2|p|²/m is 0.39 eV, as a mean over polarisations. The first transition at that point whose mean Kane energy is 1 eV or more lies 1.54 eV higher. But absorption is strong just above that gap, so the transition across the least direct gap doesn't describe the edge.", "Some polarisation reaches 1 per μm at 3.67 eV, and each has done so by 5.01 eV. But they don't all reach it at once until 5.24 eV.", "Up to 11 eV, the mean ε₂, smoothed by 0.1 eV, has 6 peaks, of which the lowest in energy and the most prominent are 1.4 at 4.4 eV, 2.2 at 4.9 eV, 3.4 at 5.3 eV and 2.1 at 6.3 eV.", "The remaining notes are on the crystal's structure and ground state.", "Its volume ends 10% smaller and its cell's c ends 6% shorter than in the measured structure from which it began. The calculation leaves out thermal and zero-point expansion."]}, "run_times": {"this_property": ["HSE06 single point with band energies (66 atoms, 12 k-points, bands at 7 k-points): 55 s on 32 vCPUs (Intel Xeon).", "r²SCAN+rVV10 single point with independent-particle optics (66 atoms, 36 k-points, 291 bands, k·p interpolation between the k-points): 1.8 min on 16 vCPUs (Intel Xeon).", "r²SCAN+rVV10 single point with independent-particle optics (66 atoms, 36 k-points, 1 k-point for the optics, 95 empty bands): 90 s on 16 vCPUs (Intel Xeon).", "Together these used 83 vCPU-minutes."]}}